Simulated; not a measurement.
{"formula": "Cs2Sn2Se2S", "space_group": "C2/m", "property": "refractive index and optical absorption", "method": {"name": "r²SCAN+rVV10 by independent particles, moved to HSE06's gap, without excitons, local fields, phonons or spin–orbit coupling", "program": "dft", "known_error": "In our tests on 54 crystals with direct gaps over 1.2 eV, it missed the refractive index measured below the gap by 3% on average, while Abbe numbers were about a quarter too high, and absorption near the edge was often only half the measured."}, "caution": "The crystal's structure or ground state is in some doubt; see the notes after the results.", "values": {"refractive_index_at_long_wavelengths": 2.82, "electronic_permittivity": 7.94, "refractive_index_at_589_nm": 3.18, "refractive_index_at_589_nm_by_polarisation": {"at 22° from a": 2.8, "at 56° from c": 3.04, "along b": 3.8}, "birefringence_at_long_wavelengths": 0.394, "birefringence_at_589_nm": 0.997, "abbe_number": null, "onset_of_direct_absorption_at_1_per_μm_eV": 1.08, "onset_above_band_gap_eV": 0.22, "onset_of_direct_absorption_at_10_per_μm_eV": 1.89, "direct_absorption_at_589_nm_per_μm": 18, "efficiency_of_an_ideal_solar_cell_0.5_μm_thick_by_direct_absorption_percent": 23.3}, "structure": {"cell": {"a": 13.968, "b": 4.073, "c": 10.198, "beta": 124.18}, "sites": [["Cs", "4i", 0.457, 0, 0.686], ["Sn", "4i", 0.2153, 0, 0.1093], ["Se", "4i", 0.1978, 0, 0.6748], ["S", "2a", 0, 0, 0]], "relaxed_in": "r²SCAN+rVV10", "starting_structure": "a calculated one from the Alexandria database"}, "ground_state": {"method": "r²SCAN+rVV10", "program": "dft", "energy_above_hull_meV_per_atom": 38, "magnetic_order": "none"}, "notes_on_the_results": {"notes": ["Every transition is moved up by 0.19 eV, which makes the least direct gap 1.01 eV, as in HSE06. The band gap in HSE06 is 0.86 eV, and without phonons nothing is absorbed between the two.", "The transition across r²SCAN+rVV10's least direct gap, at Γ, is weak: its Kane energy 2|p|²/m is 0.69 eV, as a mean over polarisations. The first transition at that point whose mean Kane energy is 1 eV or more lies 1.22 eV higher.", "Some polarisation reaches 1 per μm at 1.02 eV, and at 1.91 eV all of them do, a spread of 0.88 eV. The first polarisation lies at 26° from a and the last nearly perpendicular to the ab plane, 71° apart.", "Up to 8 eV, the mean ε₂, smoothed by 0.1 eV, has peaks of 7.6 at 2.4 eV, 10 at 4.1 eV and 8.8 at 5.4 eV.", "Light of 589 nm lies above the direct gap, so the index there is the real part of a complex one, which we haven't tested and which can change fast with the wavelength. The mean index doesn't rise from 656 nm to 486, where it is 3.34 and 2.45, so it has no Abbe number.", "Sunlight (AM1.5G) offers 52.1 mA/cm² above the band gap of 0.86 eV, of which a film 500 nm thick on a mirror, with no reflection at its front, absorbs 44.1 by direct transitions. With only the radiative loss of a perfect absorber with that gap, a film's efficiency would be 23.3%.", "The onsets share the error of HSE06's gap. In our tests on 27 semiconductors to which it gave under 1 eV, HSE06 missed the measured gap by 0.2 eV on average.", "The remaining notes are on the crystal's structure and ground state.", "At its size, the gap in r²SCAN+rVV10 is typically 20 to 40% too narrow, by our tests, and can be under half the real one."]}, "run_times": {"this_property": ["HSE06 single point with band energies (7 atoms, 81 k-points, bands at 7 k-points): 35 s on 16 vCPUs (Intel Xeon).", "r²SCAN+rVV10 single point with independent-particle optics (7 atoms, 144 k-points, 84 bands, k·p interpolation between the k-points): 53 s on 4 vCPUs (Intel Xeon).", "r²SCAN+rVV10 single point with independent-particle optics (7 atoms, 144 k-points, 1 k-point for the optics, 13 empty bands): 29 s on 4 vCPUs (Intel Xeon).", "Together these used 15 vCPU-minutes."]}}